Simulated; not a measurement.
{"formula": "EuPdGe3", "space_group": "I4mm", "property": "magnetic ordering temperature, exchange couplings and magnons", "method": {"name": "r²SCAN+U (U = 5.4 eV on Eu) linear response, with a classical Monte Carlo", "program": "The DFT code and UppASD 6.0.2"}, "notes": ["The spins are turned slightly, with all the electrons free to relax, and the energy is mapped on E = −Σ J e·e over pairs of unit vectors, so a positive J favours parallel spins.", "The Curie–Weiss temperature is much rougher than an ordering temperature, and can have the wrong sign where couplings compete.", "A coupling's neighbours are the number of such pairs that an atom of its first site has, on average.", "The remaining notes are on the crystal's structure and ground state.", "r²SCAN puts Eu's filled 4f levels too high, which narrows the gap of a compound of divalent Eu or closes it, and its volume can be 5% too small.", "r²SCAN can choose the wrong magnetic order in a metal."], "caution": "Some of these results are doubtful; see the notes after them.", "values": {"neel_temperature_K": 10, "mean_field_temperature_K": 11, "curie_weiss_temperature_K": -17, "model_keeps_the_order": true, "magnon_bandwidth_meV": 0.99, "mean_spins_with_what_they_induce_μB": {"Eu": 7.01}, "chief_couplings": [{"pair": "Eu–Eu", "distance_Å": 4.46, "neighbours": 4, "spins": "parallel", "J_meV": -0.05}, {"pair": "Eu–Eu", "distance_Å": 5.95, "neighbours": 8, "spins": "opposed", "J_meV": -0.06}, {"pair": "Eu–Eu", "distance_Å": 8.67, "neighbours": 16, "spins": "opposed", "J_meV": -0.1}, {"pair": "Eu–Eu", "distance_Å": 8.93, "neighbours": 4, "spins": "parallel", "J_meV": -0.05}, {"pair": "Eu–Eu", "distance_Å": 10.09, "neighbours": 2, "spins": "parallel", "J_meV": 0.13}, {"pair": "Eu–Eu", "distance_Å": 10.73, "neighbours": 8, "spins": "opposed", "J_meV": -0.13}]}, "structure": {"cell": {"a": 4.463, "c": 10.09}, "sites": [["Eu", "2a", 0, 0, 0], ["Pd", "2a", 0, 0, 0.3513], ["Ge", "2a", 0, 0, 0.5948], ["Ge", "4b", 0, 0.5, 0.2416]], "relaxed_in": "r²SCAN", "starting_structure": "a calculated one from the Materials Project"}, "measured": ["The measured magnetic order is antiferromagnetic, by magnetic susceptibility and heat capacity, at low temperature (Kaczorowski et al., Solid State Communications, 2012).", "The measured Néel temperature is 12.2 K, by Mössbauer spectroscopy, on a powder (Albedah et al., Journal of Alloys and Compounds, 2014).", "A real order can be non-collinear, or repeat over a longer distance than any of the few arrangements that are calculated."], "ground_state": {"method": "r²SCAN", "program": "dft", "energy_above_hull_meV_per_atom": 0, "magnetic_order": "antiferromagnetic"}, "notes_on_the_results": {"notes": ["Europium's couplings are weak, so they can be sensitive to the PAW data, to the U, and to the orbitals on which that acts, which here are orthogonalised pseudo-atomic ones.", "In this calculation it is a metal.", "All of one atom's couplings add up to: Eu +2.87 meV. In such a sum each counts as positive where it favours this order. The model fades them out between 12 and 24 Å, and each sum is of the faded ones, though the chief couplings are given whole. In the model, parallel spins lie 3.6 meV per spin above this order, with the structure held.", "In the model this order is stable against every small turn, so no spiral, canting or other order lies lower.", "Couplings that oppose this order cancel 31% of those that favour it. The Monte Carlo's figure is sensitive to errors in that share.", "The magnons are from linear spin-wave theory without anisotropy, and long waves travel at 0.88 km/s in the fastest direction and 0.66 in the slowest. But the long waves depend too much on distant couplings for that to be given as a value. The higher magnons would be broadened by the electrons' spin flips.", "The response is on a k-mesh of 432 points, with a smearing of 0.1 eV.", "A metal's distant couplings converge slowly. In our test on 142 metals of up to 16 atoms, by the force theorem, a k-mesh 1.5 times as fine, with the couplings faded out by 36 Å, changed the mean-field temperature by a median 1%. It changed those stiffnesses and magnon speeds that we would give as values by a median 3%, and one in ten by over 14%, and it reversed the order's stability against small turns in 9 of the metals."]}, "run_times": {"this_property": ["r²SCAN+U single point (10 atoms, 72 k-points, spin-polarised, light settings): 14 s on 4 vCPUs (AMD EPYC).", "r²SCAN+U single point with exchange couplings (10 atoms, 432 k-points, spin-polarised): 8.8 min on 16 vCPUs (Intel Xeon).", "UppASD, classical Heisenberg Monte Carlo temperature scan with the model's ground state and spin waves (2 spins and 556 couplings per cell, supercells of some thousands of spins): 4.7 min on 2 vCPUs (AMD EPYC).", "Together these used 2.5 vCPU-hours."]}}